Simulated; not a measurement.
{"formula": "YbPdZn", "space_group": "Pnma", "property": "Bader charges", "method": {"name": "r²SCAN, with Bader's analysis of the density", "program": "our DFT code", "known_error": "In our tests on over 100 crystals, our DFT code's and VASP's mean charges of an element differed by 0.01 e in the median, and by about 0.3 e at most, in perchlorates, where our DFT code's match a calculation with all the electrons."}, "notes": ["A Bader charge is not an oxidation state: in a salt it's usually smaller, and in an alloy it also counts how the atoms share the space.", "Our own script averages the atoms' charges, and gives any maximum of the density on a bond between two like atoms of a non-metal or metalloid to those atoms.", "Electrons between the atoms, as in an electride, count as an atom's unless the density has a maximum there.", "The values leave out spin–orbit coupling.", "The remaining notes are on the crystal's structure and ground state.", "r²SCAN binds trivalent Yb too weakly, by about 0.6 eV for each Yb atom beyond its usual error, and divalent YbCl₂ by 0.4, in our tests against measurement. It also puts Yb's filled 4f levels too high, which narrows the gap of a compound of divalent Yb or closes it."], "caution": "The crystal's structure or ground state is in some doubt; see the notes after the results.", "structure": {"cell": {"a": 6.944, "b": 4.255, "c": 7.818}, "sites": [["Yb", "4c", 0.0206, 0.25, 0.1907], ["Pd", "4c", 0.2774, 0.25, 0.8894], ["Zn", "4c", 0.1586, 0.25, 0.5715]], "relaxed_in": "r²SCAN", "starting_structure": "a calculated one from the Materials Project"}, "values": {"mean_charges_e": {"Yb": 1.37, "Pd": -1.27, "Zn": -0.1}, "mean_basin_volumes_Å3": {"Yb": 16.5, "Pd": 24.4, "Zn": 16.9}}, "ground_state": {"method": "r²SCAN", "program": "our DFT code", "energy_above_hull_meV_per_atom": 0, "magnetic_order": "none"}, "notes_on_the_results": {"notes": ["The remaining notes are on the crystal's structure and ground state.", "Learned potentials relaxed some other structures of this formula and put them higher, and DFT didn't calculate them, so one may still be lower.", "Spin–orbit coupling takes the ground state's density of states at the Fermi level from 0.67 to 1.49 per eV per atom. So large a change may come from a sharp peak, and is then unreliable."]}, "run_times": {"this_property": ["Our DFT code, r²SCAN single point with Bader charges (12 atoms, 400 k-points): 25 s on 16 vCPUs (AMD EPYC)."]}}